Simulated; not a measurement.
{"formula": "NaAgCrCl6", "space_group": "C2", "property": "relaxed structure and formation energy", "method": {"name": "r²SCAN+U (U = 1 eV on Cr)", "program": "dft", "known_error": "On oxides and halides with a U in our tests, it missed measured formation enthalpies by 0.03 eV per atom and volumes by 1% on average. Its competing phases and elements may have used any of our builds. Put on one zero, their energies agreed within 0.13 meV per atom in nine of ten, but about one magnetic run in fifty ended in another state."}, "notes": ["A learned potential took the relaxation's first steps, and DFT finished it. No distortion of lower symmetry was looked for, except any that an order of spins or orbitals brings, so the crystal may be unstable against one.", "The hull is built from a list of measured and predicted phases of these elements, in the same method. Most of those were relaxed by a learned potential and then loosely by DFT, which in a few left the potential's cell as it was.", "The energies of the metals with a U, and of O₂, F₂ and Cl₂, each have a shift that is fitted to measured formation enthalpies.", "A label such as Cl1 counts that element's sites, in the structure's order.", "The formation energy is relative to bcc Na, fcc Ag, Cr's fitted energy and Cl₂'s fitted energy.", "Our list of phases has no other structure of this formula, so none was compared.", "Its gap is called direct or indirect in the zone of the magnetic cell, which is 4 times as large as the crystal's primitive cell and folds its bands.", "r²SCAN+U can choose the wrong magnetic order, or give one to a crystal that really has none."], "caution": "Some of these results are doubtful; see the notes after them.", "structure": {"cell": {"a": 6.636, "b": 10.758, "c": 6.085, "beta": 93.45}, "sites": [["Na", "2a", 0, 0, 0], ["Ag", "2b", 0, 0.6672, 0.5], ["Cr", "2b", 0, 0.3293, 0.5], ["Cl", "4c", 0.1357, 0.4918, 0.7333], ["Cl", "4c", 0.1494, 0.1853, 0.74], ["Cl", "4c", 0.2042, 0.8294, 0.7052]], "relaxed_in": "r²SCAN+U (U = 1 eV on Cr)", "before_relaxation": {"source": "a calculated one from the Alexandria database", "space_group": "P312", "cell": {"a": 6.541, "c": 6.02}, "sites": [["Na", "1a", 0, 0, 0], ["Ag", "1d", "1/3", "2/3", 0.5], ["Cr", "1f", "2/3", "1/3", 0.5], ["Cl", "6l", 0.38, 0.0368, 0.7254]]}}, "values": {"formation_energy_eV_per_atom": -1.235, "energy_above_hull_meV_per_atom": 32, "band_gap_eV": 0.51, "gap_is_direct": false, "least_direct_gap_eV": 0.52, "density_g_per_cm3": 3.03, "volume_Å3_per_atom": 24.09, "magnetic_order": "antiferromagnetic", "kind_of_order_is_decided_in_this_method": true, "net_moment_μB_per_formula_unit": 0.0, "dimensions_of_bonding": 3, "is_polar": true, "nearest_neighbours_Å": {"Cr–Cl": 2.31, "Ag–Cl": 2.5, "Na–Cl": 2.77}, "neighbours": {"Na": "6 Cl (2 at 2.77, 2 at 2.83 and 2 at 2.95 Å) [NaCl₆ octahedron, angles 85 to 103°]", "Ag": "6 Cl (4 at 2.50 and 2 at 2.83 Å) [AgCl₆ octahedron, uneven bonds, angles 77 to 98°]", "Cr": "6 Cl (2 at 2.31 and 4 at 2.39 Å) [CrCl₆ octahedron, angles 86 to 96°]", "Cl1": "1 Cr at 2.39 Å, 1 Ag at 2.50 Å (Cr–Cl–Ag 96°) and 1 Na at 2.83 Å", "Cl2": "1 Cr at 2.31 Å, 1 Na at 2.77 Å and 1 Ag at 2.83 Å", "Cl3": "1 Cr at 2.39 Å, 1 Ag at 2.50 Å (Cr–Cl–Ag 100°) and 1 Na at 2.95 Å"}, "shortest_distances_of_other_pairs_Å": {"Ag–Cr": 3.64}, "lowest_mixture_of_other_formulas": [{"formula": "NaAgCl3", "space_group": "P2_1/c", "share_of_atoms": 0.556, "formation_energy_eV_per_atom": -1.144, "structure_is_by_analogy": true}, {"formula": "CrCl3", "space_group": "R-3", "share_of_atoms": 0.444, "formation_energy_eV_per_atom": -1.42, "structure_is_from": "the Materials Project"}], "energy_above_that_mixture_meV_per_atom": 32}, "notes_on_the_results": {"notes": ["The crystal's relaxation began in space group P312 with 9 atoms in the primitive cell, and didn't keep that symmetry.", "Through its 6 Cl, Na shares corners with 6 Ag and 6 Cr. Through its 6 Cl, Ag shares edges with 3 Cr, and corners with 6 Na. Through its 6 Cl, Cr shares edges with 3 Ag, and corners with 6 Na.", "Against the structure on which the magnetic orders were first compared, the lowest one's relaxation strains the crystal by up to 5.5% and shifts atoms by up to 0.15 Å.", "Occupations of the d shells' natural orbitals, out of 1 for each spin, with U = 1 eV on Cr: Cr, majority 0.98 × 3, 0.38, 0.36 and minority 0.26, 0.24, 0.09, 0.08 × 2.", "The crystal has moments on Ag, which has no U, and in our tests on such compounds the gap in r²SCAN+U was typically a third of HSE06's."]}, "run_times": {"relaxation_and_ground_state": ["The learned potential PET-OMat, first guess at the structure, which DFT may not use (9 atoms): 6 s on 4 vCPUs (Intel Xeon).", "r²SCAN+U single point, 15 runs (9 atoms): from 14 s (150 k-points, light settings) to 60 s (4×4×4 k-mesh, spin-polarised) on 4 vCPUs (Intel Xeon), summing to 8.6 min.", "r²SCAN+U single point, 12 runs (spin-polarised): from 12 s (18 atoms, 75 k-points, light settings) to 3.2 min (36 atoms, 192 k-points) on 16 vCPUs (Intel Xeon), summing to 10 min.", "r²SCAN+U search for the lowest filling of the orbitals (9 atoms, 12 k-points, spin-polarised, light settings): 27 s on 4 vCPUs (Intel Xeon).", "r²SCAN+U relaxation, 5 runs (spin-polarised): from 22 s (9 atoms, 6×6×6 k-mesh, 5 steps) to 5.8 min (36 atoms, 192 k-points, 3 steps) on 16 vCPUs (Intel Xeon), summing to 12 min.", "r²SCAN+U single point (18 atoms, 75 k-points, spin-polarised, light settings): 15 s on 16 vCPUs (Intel Xeon).", "r²SCAN+U single point with band energies, 2 runs (36 atoms, 192 k-points, spin-polarised): 6.2 min (bands at 73 k-points) and 6.3 min (bands at 77 k-points) on 16 vCPUs (Intel Xeon).", "Together these used 9.8 vCPU-hours."]}}